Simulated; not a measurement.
{"formula": "Ca2Au3Al2", "space_group": "Cmcm", "property": "optical response and colour of a metal", "method": {"name": "r²SCAN", "program": "dft", "known_error": "In our tests on 21 metals, its reflectance near 633 nm missed the measured one by 4 percentage points in the median, but by 19 to 28 in copper, TiN and AuAl₂, and in an earlier test by 38 in VN."}, "notes": ["The spectrum is that of independent particles, without local fields or spin–orbit coupling. The free electrons' damping isn't calculated, but taken as 0.1 eV. The transitions between bands are smeared by 0.1 eV, and their lifetimes, which would smooth peaks and dips, are left out.", "A reflectance is a flat surface's at normal incidence, and the colour is that of its mirror reflection in daylight. They and ε are means over polarisations. The film is free-standing and has that mean ε, and the sunlight is AM1.5G. The sphere is far smaller than the wavelength, and a value for a range is a mean over photon energy.", "r²SCAN puts the filled d bands of Au too high, so any transitions from them begin too low, in a true metal by some tenths of an eV.", "The lowest plasmon is taken as the first energy at which ε₁ rises through zero with an ε₂ under 2, or under 5 if that zero is sharp. The strongest peak of energy loss can lie far higher. Over 8 eV ε₁ often grazes zero, so the plasmon can be many eV wide, and another zero could have counted. Its energy hasn't been tested against measurement."], "structure": {"cell": {"a": 4.276, "b": 19.018, "c": 7.343}, "sites": [["Ca", "4c", 0, 0.0578, 0.25], ["Ca", "4c", 0, 0.8519, 0.25], ["Au", "4c", 0, 0.2261, 0.25], ["Au", "8f", 0, 0.4319, 0.0509], ["Al", "8f", 0, 0.3025, 0.5571]], "relaxed_in": "r²SCAN", "starting_structure": "a guess, made by putting other elements into another crystal's structure, and relaxing or resizing it with learned potentials"}, "values": {"unscreened_plasma_energy_of_free_electrons_eV": 3.74, "least_unscreened_plasma_energy_over_polarisations_eV": 2.96, "polarisation_of_plasmon_and_onset": "along a", "lowest_plasmon_eV": 12.1, "interband_onset_eV": null, "reflectance_percent": {"450 nm": 47, "550 nm": 50, "633 nm": 59, "650 nm": 61}, "permittivity_at_633_nm": {"ε1": -8.2, "ε2": 11}, "interband_ε2": {"0.5 eV": 103, "0.75 eV": 59, "1 eV": 38, "1.25 eV": 26, "1.5 eV": 19, "2 eV": 9.9, "3 eV": 9.6, "5 eV": 5.3}, "plasmonic_quality_−ε1/ε2_at_633_nm": 0.77, "colour_CIELAB": {"L*": 77, "a*": 3, "b*": 4, "C*": 5}, "sunlight_absorbed_by_an_opaque_piece_percent": 36, "daylight_through_a_10_nm_film_percent": 40, "width_of_hyperbolic_range_eV": 0.0, "absorption_of_a_small_sphere_in_water_um2_per_um3": {"400 to 700 nm": 24, "700 to 1350 nm": 5.8}, "mean_interband_ε2_from_800_to_2500_nm": 44}, "ground_state": {"method": "r²SCAN", "program": "dft", "energy_above_hull_meV_per_atom": 0, "magnetic_order": "none"}, "notes_on_the_results": {"notes": ["The free electrons' plasma energy is 3.74 eV (4.7 along a, 3.0 along b and 3.3 along c). The plasmon is given for light polarised along a, where the crystal conducts best. That polarisation's ε₁ first rises through zero at 2.14 eV, but with an ε₂ of 6.2 that is too damped to count as a plasmon. The lowest zero that is sharp, or has little loss, is the plasmon at 12.10 eV.", "For light polarised along a, the ε₂ of the transitions between bands is already over 1 at 0.3 eV, the lowest energy that is looked at, so no onset is given. A clear window, in which it stays under 1 just above the plasmon, is looked for only where the plasmon lies under 5 eV.", "At 633 nm, by axis, ε is −2.8 + 6.7i along a, −16 + 15i along b and −5.5 + 9.8i along c. Depending on the polarisation, it reflects 47% along a, 74% along b and 57% along c, a contrast of 27 points.", "The absorption of a small sphere of it in water has no strong, clear peak between 0.5 and 5 eV, but rises to 91 μm² per μm³ by 5 eV. The sphere's plasmon needs ε₁ near −3.5 and a small ε₂.", "From 2.14 eV to 3.25 eV, ε₁ is negative for one polarisation and positive for another, and that is the widest of several such stretches. But to count as hyperbolic it has to be larger in size than ε₂ in both, and no such range is 0.05 eV wide. Within that stretch it comes nearest at 2.44 eV, where ε is 2.3 + 8.2i along a, −8.7 + 7.8i along b and −1.7 + 14i along c."]}, "run_times": {"this_property": ["r²SCAN single point with independent-particle optics (14 atoms, 200 k-points, 100-point k-mesh for the optics, 191 bands, k·p interpolation between the k-points): 2.5 min on 4 vCPUs (AMD EPYC)."]}}